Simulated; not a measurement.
{"formula": "Ba4SiP4", "space_group": "P-43n", "property": "vacancy", "of": {"defect": "P vacancy", "site": ["P", "24i", 0.101, 0.3462, 0.6086], "charge": 0}, "method": {"name": "r²SCAN+rVV10 supercell, relaxed in a fixed cell", "program": "dft", "known_error": "In 25 pure metals the vacancy's energy was 0.3 eV from the measured one on average and up to 1.1 eV off, and five vacancies other than O's in compounds with a gap were 0.2 to 1.1 eV too low; no alloy or metallic compound was checked, and of magnetic compounds only two oxides, whose O vacancies were 0.3 and 0.9 eV too high."}, "notes": ["It is in a supercell of 72 atoms that repeats every 13.0 Å.", "In the compound the chemical potential of P is at most its element's, and wherever it is lower, the vacancy costs less by as much.", "Only the neutral defect was calculated, though in a crystal with a gap a charged one may cost less.", "An element's sites are numbered in the order in which the structure lists them.", "The remaining notes are on the crystal's structure and ground state.", "The gap in r²SCAN+rVV10 is typically 20 to 30% too narrow, by our tests."], "structure": {"cell": {"a": 13.02}, "sites": [["Ba", "8e", 0.1462, 0.1462, 0.1462], ["Ba", "24i", 0.093, 0.3538, 0.8668], ["Si", "2a", 0, 0, 0], ["Si", "6c", 0.25, 0.5, 0], ["P", "8e", 0.3984, 0.3984, 0.3984], ["P", "24i", 0.101, 0.3462, 0.6086]], "relaxed_in": "r²SCAN+rVV10", "starting_structure": "a calculated one from the Materials Project"}, "values": {"formation_energy_with_its_atom_put_in_its_element_eV": 2.94, "the_same_with_no_atom_moved_eV": 3.12, "element_as": "black P (space group Cmce; measured enthalpies usually start from red P or else from white P, which lies higher)", "change_of_net_moment_muB": 1.0}, "ground_state": {"method": "r²SCAN+rVV10", "program": "dft", "energy_above_hull_meV_per_atom": 0, "magnetic_order": "none"}, "notes_on_the_results": {"notes": ["Of the sites that DFT relaxed, the cheapest is P2.", "Relaxing moves the nearest atom, Si, by 0.09 Å outwards.", "The crystal's gap in r²SCAN+rVV10 is 1.31 eV, and the vacancy leaves 1.0 electrons in it, about 0.4 eV above the valence band, and 1.0 electrons in levels about 0.2 eV under the conduction band. Further filled levels lie up to about 0.3 eV above the valence band. In so small a cell, the vacancy's energy can lie 0.5 eV from a lone one's.", "A learned potential (PET-OMat) gave DFT its first guesses, and found no other low minimum by pushing the atoms around this vacancy. Also relaxed: P1, 0.07 eV higher (its largest move is Si's 0.13 Å and its highest filled level lies about 1.3 eV above the valence band)."]}, "run_times": {"this_property": ["The learned potential PET-OMat, relaxations of a supercell with a vacancy (71 atoms, 2 defect positions): 29 s on 16 vCPUs (AMD EPYC).", "r²SCAN+rVV10 relaxation in a fixed cell, 4 runs (4 k-points): from 23 s (72 atoms, 5 steps) to 2.3 min (71 atoms, spin-polarised, 7 steps) on 16 vCPUs, summing to 3.8 min.", "r²SCAN+rVV10 single point, 10 runs: from 11 s (72 atoms, 4 k-points) to 1.7 min (71 atoms, 4 k-points, spin-polarised) on 16 vCPUs (Intel Xeon), summing to 8.0 min.", "Together these used 3.3 vCPU-hours.", "Its runs, timed or not, include those on the perfect crystal, but not any shared ones behind its element's energy."]}}